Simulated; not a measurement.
{"formula": "ScPSe3S", "space_group": "P-1", "property": "point defect", "of": {"defect": "interstitial H"}, "method": {"name": "r²SCAN+rVV10 supercell at one k-point, searched from several starting structures in PBEsol, corrected for its size, and set against HSE06's band edges", "program": "VASP 6.6.1, with our DFT code for the band edges and the permittivity, and pydefect 0.10.1 for the correction", "known_error": "Hydrogen's levels were 0.07 eV from measured ones on average in eight semiconductors; formation energies were 0.5 eV off for Schottky and Frenkel pairs, nearly all in halides, and a like calculation of neutral oxygen vacancies was 0.8 eV off."}, "notes": ["Charges from +1 to −1 were calculated, in a supercell of 48 atoms whose images lie 10.5 Å apart. There, at one mean-value k-point, away from Γ, VASP relaxed eleven defect structures with PBEsol, and then, with r²SCAN+rVV10, the best at each charge that the defect held. A relaxation stops, often at its first step in the second functional, once it is predicted to gain under 4 meV more in the first or 8 meV in the second, and that gain is counted. One that runs out of steps may have up to 50 meV left. The size correction (after Kumagai and Oba) uses a static permittivity of 5.7 to 13.4 by axis.", "H₂ is taken as no richer than at 1000 K and 1 bar, and all else is at 0 K. Steam and hydrogen's other gaseous compounds are counted only as solids at 0 K, so in a crystal that hydrogen reduces easily the true formation energy is higher.", "Only its likeliest places were calculated, so a lower one may have been missed. Only the nearest neighbours are listed, so longer bonds may be left out.", "The remaining notes are on the crystal's structure and ground state.", "The gap in r²SCAN+rVV10 is typically 20 to 30% too narrow, by our tests."], "caution": "Some of these results are doubtful; see the notes after them.", "values": {"host_band_gap_eV": 2.0, "stable_charges": [1, -1], "transition_levels": [{"charges": "+1/-1", "above_valence_band_eV": 1.3, "below_conduction_band_eV": 0.7}], "formation_energy_with_fermi_level_at_valence_band_top_eV": {"+1": 0.26, "0": 2.2, "-1": 2.87}, "formation_energy_with_fermi_level_in_mid_gap_eV": 1.26, "growth_for_these_energies": {"favours_the_defect": "most", "chemical_potentials_from_elements_at_0_K_eV": {"H": -0.71}, "in_equilibrium_with": ["H₂ gas at 1000 K and 1 bar"]}}, "structure": {"cell": {"a": 6.499, "b": 6.728, "c": 6.955, "alpha": 84.63, "beta": 89.45, "gamma": 78.54}, "sites": [["Sc", "2i", 0.2114, 0.1869, 0.0653], ["P", "2i", 0.3133, 0.7764, 0.8094], ["Se", "2i", 0.0642, 0.0531, 0.7401], ["Se", "2i", 0.119, 0.5439, 0.787], ["Se", "2i", 0.4127, 0.2636, 0.374], ["S", "2i", 0.4138, 0.7886, 0.0874]], "relaxed_in": "r²SCAN+rVV10", "starting_structure": "a calculated one from the Open Quantum Materials Database"}, "ground_state": {"method": "r²SCAN+rVV10", "program": "our DFT code", "energy_above_hull_meV_per_atom": 5, "magnetic_order": "none"}, "notes_on_the_results": {"notes": ["Aligned by the mean electrostatic potential, HSE06's valence-band top lies 0.27 eV below r²SCAN+rVV10's, and its conduction-band bottom 0.31 eV above r²SCAN+rVV10's, whose gap is 1.42 eV with the supercell's settings. Unless it is said below, a deep level stays put while those edges move, so its depth changes by that edge's shift.", "The level (+1/−1) takes more than one electron at once (negative U), and there the charge 0 lies 0.64 eV higher.", "At a charge of +1, it has 1 S at 1.40 Å. At a charge of −1, it has 1 P at 1.42 Å, and one P atom has moved 1.1 Å towards it.", "These further numbers aren't settled. At a charge of 0 the search for a trapped electron found one that is bound by 0.37 eV, but only 17% of it lies on its leading atom. The distortion that traps the electron costs 0.35 eV, so that its light would peak at 1.29 eV."]}, "run_times": {"this_property": ["Our DFT code, r²SCAN single point (12 atoms, 36 k-points): 13 s on 4 vCPUs (AMD EPYC).", "Our DFT code, r²SCAN single point (12 atoms, 144 k-points): 13 s on 16 vCPUs (AMD EPYC).", "Our DFT code, r²SCAN single point with band energies (12 atoms, 36 k-points, bands at 101 k-points): 11 s on 16 vCPUs (AMD EPYC).", "Our DFT code, r²SCAN single point with band energies (12 atoms, 36 k-points, bands at 22 k-points): 18 s on 4 vCPUs (AMD EPYC).", "Our DFT code, HSE06 single point with band energies (12 atoms, 60 k-points, bands at 2 k-points): 2.8 min on 32 vCPUs (Intel Xeon).", "Our DFT code, r²SCAN single point with band energies (12 atoms, 72 k-points, bands at 4 k-points): 15 s on 4 vCPUs (AMD EPYC).", "Our DFT code, r²SCAN DFPT Γ-point phonons, permittivity and Born charges with their ground state (12 atoms, 60 k-points, further k-points of its own for the field's response): 69 s on 16 vCPUs (AMD EPYC).", "pydefect, finite-size charge corrections, 14 runs: 2 to 3 s each on 4 vCPUs (AMD EPYC), summing to 29 s.", "Its runs, timed or not, include those on the perfect crystal, and any on an element, but not those behind its hull of competing phases."]}}